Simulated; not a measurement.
{"property": "adsorption energy", "adsorbate": "EtI", "adsorbate_name": "iodoethane", "adsorbate_formula": "C2H5I", "surface": "bare monoclinic WO₃(001)", "series": ["Adsorption of ethyl compounds, EtX, on bare monoclinic WO₃(001), changing the head group X", "Adsorption of EtI on bare oxides, changing the oxide"], "definition": "The energy of the slab with one adsorbate, less those of the relaxed clean slab and the free adsorbate, so that a negative one means binding. It has no zero-point, thermal or spin–orbit term.", "method": "Plane-wave PAW DFT, with a dipole correction and Gaussian smearing of 0.01 eV, extrapolated to none. r²SCAN+rVV10 relaxed the slabs at a cutoff of 570 eV with a shifted 2×2 mesh. rev-vdW-DF2, RPBE-D3, HSE06-D3 and ωB97M-V are self-consistent single points on those structures, at 510 eV (570 for ωB97M-V). D3 is the dftd3 library's, with zero damping for RPBE and Becke–Johnson damping for HSE06. The free adsorbate is in a box, at Γ. The DFT code's cutoffs are the middle of a smooth edge, and its single points have its search for lower electronic states. The slab's runs have no spin, and that with the adsorbate was tested for a magnetic state.", "slab": "The slab was cut from the bulk crystal, with 4 layers of octahedra, of which the lowest 2 are held. Half of the outer W keep their upright O. Its back is bare and relaxed. Its cell has 96 O and 32 W, and one adsorbate on one side, which is 0.92 per nm².", "search": "The learned potential PET-MAD with D3 proposed poses from 80 starts and 48 further moves. DFT took a few steps in 10 trials, and went on to relax 4. The search was for the whole molecule, and didn't look for its reactions, whose products may lie much lower. Starts were put in contact, so a barrier may lie between the gas and a structure here.", "known_errors": "Against 25 measured energies of small molecules on bare MgO, TiO₂ and ZnO, r²SCAN+rVV10 passed our check. It missed them by 0.12 eV on average (20% of their mean), always binding too strongly, and changes between like cases by 0.08 eV (23%). The other methods' errors in the energies were 9% in rev-vdW-DF2, 17% in RPBE-D3, 24% in HSE06-D3 and 19% in ωB97M-V. None of those adsorbates had I, so this case counts as unchecked. In 76 adsorptions of molecules on silicon and, less often, its oxide and nitride, mostly weak ones, the mean differences from our values corrected to CCSD(T) were 8% (0.05 eV) for r²SCAN+rVV10, 10% for rev-vdW-DF2, 12% for ωB97M-V, 15% for RPBE-D3 and 17% for HSE06-D3. In 70 random cases, two searches that were at least as thorough as this one differed by over 0.05 eV in five (by up to 1.2 eV, or about 50%), and in a sixth only one of them found a minimum with the molecule whole. So a lower structure is missed in a few per cent or more. In 25 cases, 1.3 to 2 times the area moved the energy by 0.02 eV on average (1%), and 0.19 at most. In 27 cases on nine crystalline faces, a slab half as thick again moved it by 0.01 eV on average (1%) and 0.08 at most, but on rutile TiO₂(110) the thickness moved it by up to 0.3 eV (12%).", "notes": ["The crystal's relaxed lattice is up to 2.5% from the measured one (Acta Cryst. B 25, 1420), and the slab's W planes lie 3 to 4% further apart than in that relaxed crystal."], "adsorption_energy_eV": {"r²SCAN+rVV10": -0.83, "rev-vdW-DF2": -0.69, "RPBE-D3": -0.69, "HSE06-D3": -0.91, "ωB97M-V": -0.82}, "agreement": "The 5 functionals agree on the sign. They span 0.22 eV, or 27% of r²SCAN+rVV10's value.", "log10_of_the_desorption_rate_per_s": {"about": "Only an estimate, which takes the binding energy for the barrier. Its prefactor of 1e16 per second is assumed, and could be off by two or three powers of ten. Each 0.1 eV of error in the energy is about another, and r²SCAN+rVV10 mostly binds too strongly, so the true rate is probably higher, and may lie outside the range. A reaction may come first.", "150 °C": {"r²SCAN+rVV10": 6, "range_over_the_functionals": [5, 8]}, "300 °C": {"r²SCAN+rVV10": 9, "range_over_the_functionals": [8, 10]}}, "in_r²SCAN+rVV10": {"geometry": {"about": "A bond here is a distance within 0.4 Å of the sum of two covalent radii, or 0.3 Å with H.", "binding": "Its I is bonded to 1 W of the surface.", "bonds_to_the_surface": {"adsorbate I (which had bonds to 1 C) to surface W (which had bonds to 5 O)": {"ang": [3.23], "bond_index_ICOBI": [0.22]}}, "height_of_its_lowest_I_over_the_outermost_O_ang": 0.88, "its_most_changed_bonds_free_and_adsorbed_ang": {"I–C": [[2.167, 2.176]], "C–H": [[1.094, 1.088], [1.089, 1.094], [1.089, 1.09], [1.086, 1.085]], "C–C": [[1.508, 1.506]]}, "largest_move_in_the_slab_but_for_H_ang": {"O": 0.12}, "shortest_distance_to_its_periodic_images_ang": 7.11}, "parts_of_the_energy_eV": {"straining_the_slab": 0.12, "straining_the_adsorbate": 0.0, "joining_the_two_in_those_shapes": -0.95}, "rVV10's_term_within_the_whole_eV": -0.36, "bader_charges_e": {"net_on_the_adsorbate's_atoms": 0.15, "at_its_closest_bonds_before_and_after": {"adsorbate I (which had bonds to 1 C)": [-0.04, 0.04], "surface W (which had bonds to 5 O)": [3.13, 3.1]}}, "dipole_of_the_free_adsorbate_debye": 2.11, "shift_of_the_vacuum_level_on_adsorption_eV": -0.65, "structure": {"about": "In Å, from the slab's nearest atom, with z along the outward normal.", "cell_ang": [[10.416, 0.0, 0.0], [-0.042, 10.416, 0.0], [0.0, 0.0, 37.0]], "adsorbate": ["C 3.51 0.35 2.59", "C 2.74 0.83 1.39", "I 3.28 2.88 0.89", "H 4.58 0.36 2.40", "H 3.21 -0.68 2.80", "H 3.29 0.95 3.47", "H 1.66 0.86 1.53", "H 2.97 0.29 0.48"], "nearest_atoms_of_the_slab": ["O 0.00 0.00 0.00", "O 5.55 -0.30 0.02", "O 4.10 1.13 -1.84", "O 1.82 -1.14 -1.75", "O 1.51 1.51 -1.73", "O 5.20 5.25 0.00", "W 3.01 2.57 -2.32", "O 4.42 3.77 -2.21", "W 5.64 -0.02 -1.65", "W 0.30 0.09 -1.66", "O 4.39 -1.45 -2.20", "O 1.81 4.05 -2.12", "O 0.34 4.89 0.03"]}}, "orbital_levels_from_the_vacuum_eV": {"about": "A thin slab's edges differ from a thick crystal's, and may be those of either face. An empty level within 1.2 eV of the vacuum is left out.", "r²SCAN+rVV10": {"clean_slab_over_the_whole_zone": {"highest_filled": -8.24, "lowest_empty": -6.9}, "free_adsorbate": {"highest_filled": -6.31, "lowest_empty": -1.49}, "clean_slab_on_the_mesh": {"highest_filled": -8.37, "lowest_empty": -6.31}, "with_the_adsorbate_on_the_mesh": {"highest_filled": -6.81, "lowest_empty": -5.66, "shares_of_those_on_the_adsorbate": [0.91, 0.0]}}, "HSE06": {"clean_slab_over_the_whole_zone": {"highest_filled": -8.99, "lowest_empty": -6.78}, "free_adsorbate": {"highest_filled": -6.82, "lowest_empty": -1.26}, "clean_slab_on_the_mesh": {"highest_filled": -9.12, "lowest_empty": -6.17}, "with_the_adsorbate_on_the_mesh": {"highest_filled": -7.29, "lowest_empty": -5.53, "shares_of_those_on_the_adsorbate": [0.91, 0.0]}}}, "runs_below": "They are those on the slab with its adsorbate, and any that ran out of memory. The references' had like inputs, and are left out with their warnings. The first steps were stopped after six on purpose, which the DFT code can call a failure.", "run_times": ["search for poses with the learned potential PET-MAD-S 1.6.0 and D3 (136 atoms): 1,547 s on 16 vCPUs (AMD EPYC).", "r²SCAN+rVV10 first steps from several poses in the DFT code, 3 runs (136 atoms): 1,220 to 1,936 s each on 8 vCPUs (AMD EPYC, Intel Xeon).", "r²SCAN+rVV10 relaxation, 4 runs (136 atoms): 299 to 404 s each on 8 vCPUs (Intel Xeon).", "r²SCAN+rVV10 single point, 2 runs (136 atoms): 779 to 1,687 s each on 16 vCPUs (Intel Xeon).", "rev-vdW-DF2 and RPBE single points (136 atoms): 230 s on 8 vCPUs (Intel Xeon).", "HSE06 single point (136 atoms): 1,076 s on 16 vCPUs (AMD EPYC).", "run in the DFT code that needed more memory: 1,998 s on 16 vCPUs (AMD EPYC).", "ωB97M-V single point (136 atoms): 2,382 s on 32 vCPUs (AMD EPYC)."]}